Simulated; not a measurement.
{"formula": "EuAu5In", "space_group": "I-4m2", "property": "band gap", "method": {"name": "HSE06, without phonons or spin–orbit coupling", "program": "dft", "known_error": "In our tests HSE06 closed several narrow gaps, of up to 0.3 eV, and an optical one of 0.75 eV. A zero can also be false where the real crystal has a lower symmetry."}, "notes": ["The remaining notes are on the crystal's structure and ground state.", "r²SCAN puts Eu's filled 4f levels too high, which narrows the gap of a compound of divalent Eu or closes it, and its volume can be 5% too small.", "r²SCAN can choose the wrong magnetic order in a metal."], "caution": "The crystal's structure or ground state is in some doubt; see the notes after the results.", "values": {"band_gap_eV": 0.0}, "structure": {"cell": {"a": 7.233, "c": 5.467}, "sites": [["Eu", "2a", 0, 0, 0], ["Au", "2c", 0, 0.5, 0.25], ["Au", "8g", 0.3059, 0.3059, 0], ["In", "2d", 0, 0.5, 0.75]], "relaxed_in": "r²SCAN", "starting_structure": "a calculated one, made by putting other elements into a structure from the Materials Project or the Crystallography Open Database and relaxing it with the learned potential PET-OMat"}, "ground_state": {"method": "r²SCAN", "program": "dft", "energy_above_hull_meV_per_atom": 0, "band_gap_eV": 0.0, "band_gap_with_spin_orbit_eV": 0.0, "magnetic_order": "ferromagnetic", "kind_of_order_is_decided_in_this_method": false}, "notes_on_the_results": {"notes": ["Neither spin has a gap at the Fermi level in HSE06.", "The remaining notes are on the crystal's structure and ground state.", "The magnetic order is undecided, since the lowest states are too close to rank with confidence.", "Spin–orbit coupling takes the ground state's density of states at the Fermi level from 0.36 to 0.60 per eV per atom. So large a change may come from a sharp peak, and is then unreliable."]}, "run_times": {"this_property": ["HSE06 single point with band energies, 2 runs (7 atoms, 5×5×5 k-mesh, bands at 8 k-points, spin-polarised): 41 s to 2.0 min each on 16 vCPUs.", "PBEsol+U single point, 2 runs (7 atoms, 3×3×3 k-mesh, spin-polarised): 8 s each on 4 vCPUs (Intel Xeon).", "PBEsol+U search for the lowest filling of the orbitals (7 atoms, 3×3×3 k-mesh, spin-polarised, light settings): 12 s on 4 vCPUs (Intel Xeon).", "Together these used 44 vCPU-minutes."]}}